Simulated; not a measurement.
{"formula": "KNaOsF6", "space_group": "P312", "property": "band gap", "method": {"name": "HSE06, without phonons or spin–orbit coupling", "program": "dft", "known_error": "In our one test on a magnet of a 4d or 5d metal HSE06's gap was about 2 eV wider than the measured one, and in 44 magnetic insulators of 3d metals it missed by 0.7 eV on average."}, "notes": ["The least direct gap is taken within one spin.", "HSE06's band edges were sought on its k-mesh, at points where the ground state's bands lie at or near their edges, and where its own levels pointed to a narrower gap. So a place that symmetry doesn't fix is usually taken from those bands, and is only rough.", "Spin–orbit coupling, which is left out, may change this gap.", "Coordinates of k are in the reciprocal axes of the conventional cell.", "The remaining notes are on the crystal's structure and ground state.", "The magnetic orders were compared without spin–orbit coupling, which is strong on Os, and can change which is lowest.", "r²SCAN can choose the wrong magnetic order, or give one to a crystal that really has none."], "caution": "The crystal's structure or ground state is in some doubt; see the notes after the results.", "values": {"band_gap_eV": 2.32, "gap_type": "indirect, but nearly direct", "valence_top_at": "L", "conduction_bottom_at": "near k = (0.28, 0.28, 0.36)", "least_direct_gap_eV": 2.34, "least_direct_gap_at": "near k = (0.38, 0.23, 0.47)", "band_gap_with_spin_orbit_eV": null}, "structure": {"cell": {"a": 5.726, "c": 5.4}, "sites": [["K", "1a", 0, 0, 0], ["Na", "1d", "1/3", "2/3", 0.5], ["Os", "1f", "2/3", "1/3", 0.5], ["F", "6l", 0.3859, 0.0435, 0.6983]], "relaxed_in": "r²SCAN", "starting_structure": "a calculated one from the Alexandria database"}, "ground_state": {"method": "r²SCAN", "program": "dft", "energy_above_hull_meV_per_atom": 41, "band_gap_eV": 0.74, "band_gap_with_spin_orbit_eV": 0.7, "magnetic_order": "ferromagnetic", "kind_of_order_is_decided_in_this_method": false}, "notes_on_the_results": {"notes": ["Both edges belong to the minority spin.", "HSE06 with spin–orbit coupling isn't set up here for magnets. The change that the coupling makes in r²SCAN would leave a gap of 2.28 eV, but what it does to this partly filled shell there needn't hold in HSE06.", "The remaining notes are on the crystal's structure and ground state.", "The magnetic order is undecided, since the lowest states are too close to rank with confidence.", "A distortion to a lower symmetry strains the crystal by up to 1.3% and shifts atoms by up to 0.05 Å, which is averaged out in the structure that is given.", "By the formula's charges, its Os has four 5d electrons, and in an octahedron spin–orbit coupling usually leaves such an ion with no moment (J = 0). So the real crystal may well have no moments on Os, and no order of them. In our tests K₂OsBr₆ and Ba₂YIrO₆ kept their moments even with the coupling, though both are really non-magnetic (Warzanowski et al., doi:10.1103/PhysRevB.108.125120, 2023; and Hammerath et al., arXiv:1707.06027, 2017)."]}, "run_times": {"this_property": ["HSE06 single point with band energies (9 atoms, 48 k-points, bands at 5 k-points, spin-polarised): 43 s on 16 vCPUs (Intel Xeon)."]}}